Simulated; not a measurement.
{"formula": "YScAgAl", "space_group": "F-43m", "property": "Bader charges", "method": {"name": "r²SCAN, with Bader's analysis of the density", "program": "our DFT code", "known_error": "In our tests on over 100 crystals, our DFT code's and VASP's mean charges of an element differed by 0.01 e in the median, and by about 0.3 e at most, in perchlorates, where our DFT code's match a calculation with all the electrons."}, "notes": ["A Bader charge is not an oxidation state: in a salt it's usually smaller, and in an alloy it also counts how the atoms share the space.", "Our own script averages the atoms' charges, and gives any maximum of the density on a bond between two like atoms of a non-metal or metalloid to those atoms.", "Electrons between the atoms, as in an electride, count as an atom's unless the density has a maximum there."], "values": {"mean_charges_e": {"Y": 1.52, "Sc": 1.45, "Ag": -1.42, "Al": -1.56}, "mean_basin_volumes_Å3": {"Y": 16.6, "Sc": 13.2, "Ag": 28.2, "Al": 30.1}}, "structure": {"cell": {"a": 7.065}, "sites": [["Y", "4a", 0, 0, 0], ["Sc", "4b", 0.5, 0.5, 0.5], ["Ag", "4c", 0.25, 0.25, 0.25], ["Al", "4d", 0.75, 0.75, 0.75]], "relaxed_in": "r²SCAN", "starting_structure": "a calculated one from the Alexandria database"}, "ground_state": {"method": "r²SCAN", "program": "our DFT code", "energy_above_hull_meV_per_atom": 39, "magnetic_order": "none"}, "run_times": {"this_property": ["Our DFT code, r²SCAN single point with Bader charges (4 atoms, 13×13×13 k-mesh): 10 s on 4 vCPUs (AMD EPYC)."]}}